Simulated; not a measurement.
{"formula": "MgScAlS4", "space_group": "Imma", "property": "spin–orbit splittings at the band edges", "method": {"name": "r²SCAN with spin–orbit coupling", "program": "dft", "known_error": "In our tests on 11 semiconductors with no atom heavier than tellurium, r²SCAN's split-off energies were typically 5% under the measured ones (in Carrier and Wei, arXiv:cond-mat/0403409), while its gaps are usually too narrow, and its spin splittings have had only one test against measurement (Sakano et al., arXiv:1205.3005)."}, "notes": ["The bands, and so the gap, were made self-consistent with spin–orbit coupling, with no atom moved.", "The crystal has an inversion, which with time reversal keeps every level twofold, so no band's spins are split.", "The remaining notes are on the crystal's structure and ground state.", "The gap in r²SCAN is typically 20 to 30% too narrow, by our tests."], "values": {"r²SCAN_gap_without_the_coupling_eV": 1.48, "r²SCAN_gap_with_the_coupling_eV": 1.45, "valence_top_at": "Γ", "conduction_bottom_at": "Γ", "valence_split_off_energy_eV": 0.086, "valence_spin_splitting_meV": 0, "valence_spin_splitting_coefficient_α_eV_Å": 0, "conduction_spin_splitting_meV": 0, "conduction_spin_splitting_coefficient_α_eV_Å": 0}, "structure": {"cell": {"a": 7.319, "b": 7.353, "c": 10.398}, "sites": [["Mg", "4c", 0.25, 0.25, 0.25], ["Sc", "4a", 0, 0, 0], ["Al", "4e", 0, 0.25, 0.6321], ["S", "8h", 0, 0.0058, 0.2465], ["S", "8i", 0.2475, 0.25, 0.0002]], "relaxed_in": "r²SCAN", "starting_structure": "a calculated one from the Alexandria database"}, "ground_state": {"method": "r²SCAN", "program": "dft", "energy_above_hull_meV_per_atom": 30, "magnetic_order": "none"}, "notes_on_the_results": {"notes": ["Without the coupling, the valence edge at Γ has three levels within 44 meV. With it, the second pair of levels there lies 24 meV lower than the first, and the third 107 meV lower. That fits one threefold level which the crystal field has split, with a split-off energy of 86 meV, though the levels' orbitals weren't examined.", "Without the coupling, the conduction edge isn't a threefold level that lies clear of the other bands, so it gets no split-off energy."]}, "run_times": {"this_property": ["r²SCAN+SOC single point with band energies (14 atoms, 45 k-points, with a search for the band edges over many further k-points): 17 s on 16 vCPUs (AMD EPYC)."]}}